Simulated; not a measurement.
{"formula": "Rb2NaZnBi2", "space_group": "Ibam", "property": "magnetic ground state among collinear orders", "method": {"name": "r²SCAN+rVV10", "program": "dft", "known_error": "On metals with no moment on V to Ni or in an f shell in our tests, it told rightly whether a magnet has a net moment or is an antiferromagnet in 4 of 7, gave moments to 7 of 18 that have no magnetic order, and made weak magnets' moments several times too large. Its competing phases and elements may have used any of our builds. Put on one zero, their energies agreed within 0.13 meV per atom in nine of ten, but about one magnetic run in fifty ended in another state."}, "notes": ["The moments are spins alone, and a site's is that within a sphere whose radius is about 0.4 of its atom's shortest bond.", "The values with spin–orbit coupling rest on a further run, with no atom moved and the spins started along c. All the others leave it out."], "caution": "Some of these results are doubtful; see the notes after them.", "structure": {"cell": {"a": 7.322, "b": 16.378, "c": 7.15}, "sites": [["Rb", "8j", 0.2391, 0.1679, 0], ["Na", "4a", 0, 0, 0.25], ["Zn", "4b", 0.5, 0, 0.25], ["Bi", "8j", 0.2105, 0.4049, 0]], "relaxed_in": "r²SCAN+rVV10", "starting_structure": "a calculated one from the Alexandria database"}, "values": {"magnetic_order": "ferromagnetic", "kind_of_order_is_decided_in_this_method": false, "net_moment_μB_per_formula_unit": 0.69, "magnetisation_T": 0.038, "site_moments_μB": {"Bi": 0.12}, "spin_polarisation_at_fermi_level_percent": -26, "with_spin_orbit": {"net_spin_moment_μB_per_formula_unit": 0.0}, "without_it_on_the_same_k_points": {"net_spin_moment_μB_per_formula_unit": 0.66}, "list_of_orders": [{"order": "parallel spins", "energy_meV_per_magnetic_atom": 0}, {"order": "no moments", "energy_meV_per_magnetic_atom": 5.0}]}, "ground_state": {"method": "r²SCAN+rVV10", "program": "dft", "energy_above_hull_meV_per_atom": 49}, "notes_on_the_results": {"notes": ["By their coarse meshes of k-points, the list's energies can be several meV off.", "The polarisation is averaged over about 0.1 eV, and is negative since it favours the minority spin.", "The magnetic order is undecided, since a rougher run with opposed spins, which are slight within the atomic spheres, ended near or below parallel spins and wasn't followed up. The values are for the lowest of the other states. DFT often gives a metal weak moments that the real one lacks, so this one's may not be real.", "No state is clearly lower than this one, of those found from seven collinear starts. The list's distances and energies, per Bi, are from rougher runs with fewer k-points, on the structure relaxed from parallel spins. With the two compared states relaxed and with the full k-points, the best other state lies 5.6 meV per Bi higher. One rougher run, whose opposed spins are slight within the atomic spheres, ended 2.9 meV per Bi above parallel spins, and isn't counted among the other states. So parallel spins may lead by less or not at all.", "It isn't a half-metal: the majority spin has a gap of 0.84 eV, but the Fermi level lies 0.20 eV below it.", "Its states at the Fermi level have no value with spin–orbit coupling, since the ground state and the further runs with it and without it don't all have the same net moment, which may or may not be the coupling's doing.", "The moments vanish in a run with spin–orbit coupling, so the magnetic order that is given may exist only without it."]}}